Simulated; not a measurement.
{"formula": "Sc5MgZn6", "space_group": "Immm", "property": "plasma frequency and Fermi velocity", "method": {"name": "r²SCAN", "program": "The DFT code and BoltzTraP2 26.3.1", "known_error": "In our tests on 28 metals, its plasma frequencies missed the measured ones by 13% in the median and were mostly too high, most of all in the magnets Fe and FeSn, at 1.7 and 2.6 times the measured."}, "notes": ["BoltzTraP2 interpolated the bands from 1173 irreducible k-points. The sums over the Fermi surface are at 300 K, without spin–orbit coupling. The plasma frequency is Drude's, unscreened. All electrons are taken to have one mean free path λ, which isn't calculated. Correlations that make electrons heavier are left out."], "values": {"plasma_frequency_eV": 3.43, "rms_fermi_velocity_1e5_m_per_s": 3.69, "resistivity_times_mean_free_path_1e-16_ohm_m2": 16.9, "lowest_plasma_frequency_eV": 2.84, "highest_plasma_frequency_eV": 3.75, "resistivity_times_mean_free_path_along_best_axis_1e-16_ohm_m2": 14.9, "resistivity_times_mean_free_path_along_worst_axis_1e-16_ohm_m2": 21.9}, "structure": {"cell": {"a": 4.666, "b": 6.668, "c": 14.056}, "sites": [["Sc", "2a", 0, 0, 0], ["Sc", "4i", 0, 0, 0.3354], ["Sc", "4j", 0.5, 0, 0.1683], ["Mg", "2d", 0.5, 0, 0.5], ["Zn", "4h", 0, 0.2461, 0.5], ["Zn", "8l", 0, 0.2534, 0.1657]], "relaxed_in": "r²SCAN", "starting_structure": "a calculated one from the Alexandria database"}, "ground_state": {"method": "r²SCAN", "program": "dft", "energy_above_hull_meV_per_atom": 12, "magnetic_order": "none"}, "notes_on_the_results": {"notes": ["The plasma frequency is 3.75 eV along c, 3.63 along a and 2.84 along b, with a root mean square of 3.43. On their own k-mesh, these sums have 0.60 states per eV and atom at the Fermi level.", "The resistivity times λ is 14.9 × 10⁻¹⁶ Ω m² along a, 15.4 along c and 21.9 along b, with a harmonic mean of 16.9."]}, "run_times": {"this_property": ["r²SCAN single point with band energies, 7 runs (12 atoms, 192 k-points): from 9 s (bands at 65 k-points) to 38 s (bands at 1,173 k-points) on 16 vCPUs, summing to 2.5 min.", "BoltzTraP2, band interpolation and Boltzmann transport, 4 runs (12 atoms): from 5 s (7 bands, 65 irreducible k-points) to 15 s (8 bands, 1,173 irreducible k-points) on 4 vCPUs (AMD EPYC), summing to 33 s.", "Together these used 41 vCPU-minutes."]}}